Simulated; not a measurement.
{"material": "Pm-3m RuAl(110) on Pm-3m Sr₃SnO(110)", "family": "joints between two conductors", "design": {"substrate": "Sr3SnO", "film": "RuAl", "fit": 1}, "method": "One abrupt interface between two stoichiometric slabs in vacuum, at 0 K, with the film strained to the substrate. Indices are on the axes of each space group's standard setting. Each crystal was relaxed beforehand in r²SCAN+rVV10 in VASP. The learned potential PET-MAD ranked its faces and endings, and with D3 chose the arrangement, and but for magnetic metals and some other magnets set the film's thinning and inner displacements and each slab's far face, which DFT holds as they are. r²SCAN+rVV10 in our DFT code (PAW, 480 eV, dipole correction) relaxed up to 6 Å on each side of the interface, and the same atoms of each slab alone, for up to three pairs of endings. The values are those of the pair with the highest work of separation less the cost of its two cuts, which is the potential's less what the bare slabs gain in DFT.", "check_against_measurements": {"summary": "The works were compared with published values for 30 pairs. The 6 pairs of solid elements, whose values rest on estimated surface energies, were 0.27 J/m² off (root mean square), but the 24 of a metal on a carbide, nitride or boride, mostly measured as liquid drops and then raised by 28% (the median by which the solid metals' calculated surface energies exceed their liquids' measured surface tensions), were 1.3 J/m² too high on average, and their differences hardly beat predicting none (1.15 against 1.26 J/m²). The work functions of 41 faces, nearly all of elements, were 0.31 eV off, and 0.11 eV too low on average. Works between other compounds, and the distance, are unchecked. About a fifth of the library was added after this comparison: most of its magnets, ordered alloys and semimetals, every crystal of over 24 atoms, and those with Pr, Nd or a noble gas.", "properties": {"work of separation": {"bar": "missed, with an error in a change of 1.18 J/m², against a bar of 0.45 and 1.44 for predicting no change", "least_change_taken_as_resolved": "1.45 J/m²"}, "contact potential": {"bar": "missed, with an error in a change of 0.41 eV, against a bar of 0.30 and 0.82 for predicting no change", "least_change_taken_as_resolved": "0.45 eV"}}}, "warnings": ["Nothing tests how far the two crystals would react in time, or whether this interface could be grown. Other faces, endings or oxygen contents can give very different values."], "caution": "Some of these results are doubtful; see the notes after them.", "substrate": {"formula": "Sr3SnO", "space_group": "Pm-3m", "lattice_lengths_A": [5.131, 5.131, 5.131], "face": "(110)", "cells_in_the_ending": 1, "outer_planes_before_relaxing": "Sr, SrSnO at 1.8 Å (the cut goes through a plane of Sr₂, and leaves it partly filled, with Sr)", "on_the_relaxed_bare_face": "each element's outermost atom lies at a depth of 0.0 Å for Sr, 1.4 Å for O and 1.5 Å for Sn", "bare_work_function_eV": 1.88}, "film": {"formula": "RuAl", "space_group": "Pm-3m", "lattice_lengths_A": [2.979, 2.979, 2.979], "face": "(110)", "cells_in_the_ending": 1, "outer_planes_before_relaxing": "RuAl, RuAl at 2.1 Å", "on_the_relaxed_bare_face": "each element's outermost atom lies at a depth of 0.0 Å for Ru and 0.0 Å for Al", "note": "The lattice lengths are the unstrained crystal's, and the bare levels the strained film's.", "bare_work_function_eV": 4.85}, "fit": "3 cells of RuAl(110) on 1 of Sr₃SnO(110), with [1-11] along [001], in 37.2 Å² and 56 atoms; the film is strained by −0.5% and −0.5% in the plane and +0.5% along its normal", "values": {"work_of_separation_J_per_m2": 1.32, "shortest_distance_across_A": 2.63, "contact_potential_eV": 2.97}, "standard_errors": {"contact_potential_eV": 0.12}, "definitions": {"work_of_separation_J_per_m2": "The energy to part the interface into two relaxed slabs, with the film still strained.", "shortest_distance_across_A": "The shortest distance between an atom of the substrate and one of the film.", "contact_potential_eV": "The film's work function less the substrate's, on the bare faces that join.", "standard_errors": "Rough allowances for tied endings, a field in a slab, charge in r²SCAN's bands or a semimetal's gap on the k-mesh. They aren't statistical, and leave out the method's own error."}, "search": ["the learned potential PET-MAD, with D3's dispersion, relaxed 32 placings, and has a work of separation of 1.32 J/m² for this one", "Sr₃SnO ends, before relaxing and in one cell of its face, in Sr, SrSnO at 1.8 Å (the cut goes through a plane of Sr₂, and leaves it partly filled, with Sr)", "RuAl ends, before relaxing and in one cell of its face, in RuAl, RuAl at 2.1 Å"], "other_endings": [], "bonding": "shortest distance across 2.63 Å (Ru–Sr, the film's atom first); contacts within 1.17 times their covalent radii and 0.7 Å of both atoms' shortest: Ru–Sr 5.4 per nm² at 2.63–3.31 Å, Al–Sr 2.7 per nm² at 3.57 Å", "structure": {"cell_A": [[5.131, 0.0, 0.0], [0.0, 7.256, 0.0], [0.0, 0.0, 40.32]], "symbols": "Sr Sr Sn O Sr Sr Sr Sn O Sr Sr Sr Sn O Sr Sr Sr Sn O Sr Ru Al Ru Al Ru Al Ru Al Ru Al Ru Al Ru Al Ru Al Ru Al Ru Al Ru Al Ru Al Ru Al Ru Al Ru Al Ru Al Ru Al Ru Al", "substrate_atoms": 20, "positions_from_the_learned_potential_A": [[2.56, 2.23, 6.93], [5.13, 7.12, 8.27], [5.13, 3.52, 8.47], [2.56, 0.23, 8.35], [2.57, 5.33, 9.95], [2.56, 1.68, 10.34], [5.13, 3.67, 12.0], [5.13, 7.2, 11.98], [2.56, 3.62, 12.0], [2.57, 1.81, 13.8], [2.57, 5.44, 13.8], [5.13, 0.04, 15.7], [0.01, 3.57, 15.56], [2.56, 7.22, 15.61], [2.58, 5.19, 17.24], [2.58, 1.73, 17.68], [0.05, 3.31, 19.78], [5.11, 0.01, 19.28], [2.55, 3.69, 19.1], [2.57, 5.73, 20.43], [1.05, 6.63, 33.39], [0.19, 1.79, 33.36], [4.47, 0.58, 31.28], [1.9, 0.58, 31.31], [1.05, 6.63, 29.2], [0.19, 1.79, 29.18], [4.47, 0.59, 27.07], [1.9, 0.58, 27.09], [1.05, 6.64, 24.98], [0.18, 1.77, 24.93], [4.48, 0.59, 22.64], [1.92, 0.62, 22.9], [2.76, 1.79, 33.39], [1.9, 4.21, 33.36], [1.05, 3.0, 31.28], [3.61, 3.0, 31.31], [2.76, 1.79, 29.2], [1.9, 4.21, 29.18], [1.04, 2.99, 27.08], [3.61, 3.0, 27.09], [2.76, 1.79, 24.98], [1.89, 4.19, 25.03], [1.04, 3.04, 22.89], [3.61, 2.97, 22.91], [4.47, 4.21, 33.39], [3.61, 6.63, 33.36], [2.76, 5.42, 31.28], [0.19, 5.42, 31.31], [4.47, 4.21, 29.2], [3.61, 6.63, 29.18], [2.76, 5.43, 27.08], [0.2, 5.42, 27.09], [4.47, 4.2, 25.0], [3.65, 6.67, 24.97], [2.75, 5.39, 23.02], [0.17, 5.44, 22.91]], "relaxed_positions_A": [[2.56, 2.23, 6.93], [5.13, 7.12, 8.27], [5.13, 3.52, 8.47], [2.56, 0.23, 8.35], [2.57, 5.33, 9.95], [2.56, 1.68, 10.34], [5.13, 3.67, 12.0], [5.13, 7.2, 11.98], [2.56, 3.62, 12.0], [2.57, 1.81, 13.8], [2.57, 5.44, 13.8], [5.13, 0.03, 15.64], [0.0, 3.57, 15.55], [2.56, 7.23, 15.58], [2.57, 5.22, 17.24], [2.58, 1.75, 17.64], [0.04, 3.29, 19.74], [5.12, -0.05, 19.19], [2.57, 3.7, 19.07], [2.57, 5.74, 20.45], [1.05, 6.64, 33.44], [0.19, 1.8, 33.41], [4.47, 0.59, 31.32], [1.9, 0.59, 31.35], [1.05, 6.64, 29.25], [0.19, 1.8, 29.23], [4.48, 0.59, 27.11], [1.91, 0.58, 27.12], [1.07, 6.63, 25.01], [0.18, 1.78, 24.96], [4.49, 0.59, 22.7], [1.92, 0.62, 22.93], [2.76, 1.8, 33.44], [1.9, 4.22, 33.41], [1.05, 3.01, 31.32], [3.61, 3.01, 31.35], [2.76, 1.8, 29.25], [1.9, 4.22, 29.23], [1.03, 2.99, 27.12], [3.6, 3.01, 27.13], [2.76, 1.79, 25.02], [1.87, 4.18, 25.06], [1.03, 3.04, 22.89], [3.61, 2.98, 22.93], [4.47, 4.22, 33.44], [3.62, 6.64, 33.41], [2.76, 5.43, 31.32], [0.19, 5.43, 31.35], [4.47, 4.22, 29.25], [3.61, 6.64, 29.23], [2.77, 5.43, 27.11], [0.2, 5.43, 27.13], [4.46, 4.21, 25.03], [3.66, 6.69, 25.0], [2.72, 5.39, 23.06], [0.14, 5.44, 22.92]], "largest_force_eV_per_A": 0.062}, "notes_on_the_results": {"warnings": ["Sr₃SnO has few states at its Fermi level, which its faces, strain or doping can therefore move, and it's calculated without spin–orbit coupling. On this k-mesh its slab shows a gap of 0.24 eV, within which that level is unsure, and the standard errors allow half of it."]}, "run_times": ["structure search with the learned potential PET-MAD and D3 (56 atoms): 88 s on 16 vCPUs (AMD EPYC).", "r²SCAN+rVV10 relaxation of a slab in our DFT code, 2 runs (36 to 56 atoms): 80 to 121 s each on 16 vCPUs (Intel Xeon).", "r²SCAN+rVV10 single point of a slab in our DFT code, 2 runs (36 to 56 atoms): 129 to 307 s each on 16 vCPUs (Intel Xeon).", "r²SCAN+rVV10 relaxation of a slab in our DFT code (20 atoms): 88 s on 16 vCPUs (Intel Xeon).", "r²SCAN+rVV10 single point of a slab in our DFT code (20 atoms): 171 s on 16 vCPUs (Intel Xeon)."]}